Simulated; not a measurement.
{"formula": "Zr2Co", "space_group": "C2/m", "property": "electric field gradients and quadrupole couplings", "method": {"name": "r²SCAN", "program": "dft", "known_error": "In our tests on 74 crystals, 83 quadrupole couplings of various elements lay typically 10% from the measured ones, and within 25% four times in five, though small ones can be far off."}, "notes": ["The gradients are for atoms at rest. Vzz is the tensor's principal value of largest size. A coupling is the size of eQVzz/h, for the isotope's tabulated quadrupole moment Q (Stone, IAEA, INDC(NDS)-0833, 2021). A site's number counts its element's sites in the structure's order.", "The remaining notes are on the crystal's structure and ground state.", "r²SCAN puts the magnetic metals Cr, Fe and Co too low in energy beside many of their compounds, so one that has been made can seem unstable, most of all where that element is among its competing phases."], "caution": "Some of these results are doubtful; see the notes after them.", "values": {"sites": {"Zr1": {"Vzz_1e21_V_per_m2": 4.25, "asymmetry": 0.69, "isotope": "91Zr", "quadrupole_coupling_size_MHz": 18.1, "highest_NQR_line_MHz": 5.03}, "Zr2": {"Vzz_1e21_V_per_m2": -1.79, "asymmetry": 0.5, "isotope": "91Zr", "quadrupole_coupling_size_MHz": 7.62, "highest_NQR_line_MHz": 2.19}, "Co": {"Vzz_1e21_V_per_m2": -4.73, "asymmetry": 0.9, "Vzz_axis": "at 57° to its shortest bond (to Zr)", "isotope": "59Co", "quadrupole_coupling_size_MHz": 48.0, "highest_NQR_line_MHz": 9.39}}}, "structure": {"cell": {"a": 11.094, "b": 3.345, "c": 7.46, "beta": 125.81}, "sites": [["Zr", "4i", 0.0874, 0, 0.3747], ["Zr", "4i", 0.334, 0, 0.9223], ["Co", "4i", 0.3631, 0, 0.3243]], "relaxed_in": "r²SCAN", "starting_structure": "a calculated one from the Alexandria database"}, "ground_state": {"method": "r²SCAN", "program": "dft", "energy_above_hull_meV_per_atom": 55, "magnetic_order": "none"}, "notes_on_the_results": {"notes": ["By Löwdin's projections, Co's d orbitals hold 7.93 electrons, and dxy + dx²−y² − (dxz + dyz)/2 − dz² is +0.02, with z along the axis of Vzz. These counts move charge from anions to cations, so they compare only between sites with like neighbours, and to about 0.03 electron. A positive imbalance makes Vzz more positive, but uneven p orbitals, which aren't counted, often outweigh it.", "At Zr1 and Zr2, a coarser mesh of k-points may change the gradient by up to a quarter, or by 0.04 × 10²¹ V/m² where it is small.", "Where the asymmetry is near 1, Vzz's sign and axis say little."]}, "run_times": {"this_property": ["r²SCAN single point with electric field gradients, 2 runs (6 atoms): 13 s (1,728 k-points) and 28 s (3,630 k-points) on 16 vCPUs (AMD EPYC).", "r²SCAN single point (6 atoms, 800 k-points): 28 s on 4 vCPUs (AMD EPYC).", "Together these used 13 vCPU-minutes."]}}